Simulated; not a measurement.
{"formula": "Zn4AsNBr2", "space_group": "I-4", "property": "spin–orbit splittings at the band edges", "method": {"name": "r²SCAN with spin–orbit coupling", "program": "dft", "known_error": "In our tests on 11 semiconductors with no atom heavier than tellurium, r²SCAN's split-off energies were typically 5% under the measured ones (in Carrier and Wei, arXiv:cond-mat/0403409), while its gaps are usually too narrow, and its spin splittings have had only one test against measurement (Sakano et al., arXiv:1205.3005)."}, "notes": ["The bands, and so the gap, were made self-consistent with spin–orbit coupling, with no atom moved.", "The remaining notes are on the crystal's structure and ground state.", "The gap in r²SCAN is typically 20 to 30% too narrow, by our tests."], "caution": "Some of these results are doubtful; see the notes after them.", "structure": {"cell": {"a": 5.612, "c": 10.777}, "sites": [["Zn", "8g", 0.1531, 0.284, 0.1378], ["As", "2a", 0, 0, 0], ["N", "2c", 0, 0.5, 0.25], ["Br", "2b", 0, 0, 0.5], ["Br", "2d", 0, 0.5, 0.75]], "relaxed_in": "r²SCAN", "starting_structure": "a calculated one from the Open Quantum Materials Database"}, "values": {"r²SCAN_gap_without_the_coupling_eV": 1.67, "r²SCAN_gap_with_the_coupling_eV": 1.59, "valence_top_at": "Γ", "conduction_bottom_at": "Γ", "valence_spin_splitting_meV": 0, "valence_spin_splitting_coefficient_α_eV_Å": "under 0.05", "conduction_spin_splitting_meV": 0, "conduction_spin_splitting_coefficient_α_eV_Å": "under 0.05"}, "ground_state": {"method": "r²SCAN", "program": "dft", "energy_above_hull_meV_per_atom": 29, "magnetic_order": "none"}, "notes_on_the_results": {"notes": ["Without the coupling, the valence edge at Γ has three levels within 431 meV. With it, the second pair of levels there lies 136 meV lower than the first, and the third 540 meV lower. The closest fit to one threefold level has a split-off energy of 237 meV. That doesn't count as a value, since levels so far apart may be unrelated, and fit by chance.", "Without the coupling, the conduction edge isn't a threefold level that lies clear of the other bands, so it gets no split-off energy.", "Spins at the valence edge: the band's two branches lie within 1 meV of each other. Near Γ they have no splitting that is linear in k, or one with a coefficient under 0.05 eV Å. The fit gives about 0.011, which is too small to be resolved here.", "Spins at the conduction edge: the band's two branches lie within 1 meV of each other. Near Γ they have no splitting that is linear in k, or one with a coefficient under 0.05 eV Å. The fit gives about 0.008, which is too small to be resolved here."]}, "run_times": {"this_property": ["r²SCAN+SOC single point with band energies (8 atoms, 4×4×4 k-mesh, with a search for the band edges over many further k-points): 25 s on 16 vCPUs (Intel Xeon)."]}}